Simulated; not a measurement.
{"formula": "NaSr3UO6", "space_group": "R-3c", "property": "relaxed structure and formation energy", "method": {"name": "r²SCAN+U (U = 1 eV on uranium)", "program": "dft", "known_error": "On oxides and halides of Ce and uranium in our tests, it missed measured formation enthalpies by 0.04 eV per atom on average."}, "notes": ["A learned potential took the relaxation's first steps, and DFT finished it. No distortion of lower symmetry was looked for, except any that an order of spins or orbitals brings, so the crystal may be unstable against one.", "The values with spin–orbit coupling rest on a further run, with no atom moved and the spins started along c. All the others leave it out.", "The hull is built from a list of measured and predicted phases of these elements, in the same method. Most of those were relaxed by a learned potential and then loosely by DFT, which in a few left the potential's cell as it was.", "The energies of the metals with a U, and of O₂, F₂ and Cl₂, each have a shift that is fitted to measured formation enthalpies.", "The formation energy is relative to bcc Na, fcc Sr (ferromagnetic in r²SCAN, unlike the real metal; the moments lower that metal by about 8 meV per Sr atom), uranium's fitted energy and O₂'s fitted energy.", "Our list of phases has no other structure of this formula, so none was compared.", "The moments on uranium are the spins alone, without the orbital moment, which opposes the spin and is usually as large or larger. The real moments on uranium, and their order, may be quite different, or they may vanish.", "Uranium has no stable isotope, so this crystal is radioactive.", "The formation energy isn't corrected for spin–orbit coupling.", "In our tests on UO₂, CeO₂ and CeF₃, the gap in r²SCAN+U was about 1 to 3 eV too narrow (against the measured gaps in Chen and Kaltsoyannis, J. Phys. Chem. C 126, 11426, 2022; Lukens et al., Chemical Science, 2023; and Itoh et al., Journal of Luminescence, 2009).", "With spin–orbit coupling a gap in r²SCAN+U is usually too narrow, so it needn't be nearer the real one than the gap without.", "r²SCAN+U can choose the wrong magnetic order, or give one to a crystal that really has none."], "caution": "Some of these results are doubtful; see the notes after them.", "values": {"formation_energy_eV_per_atom": -3.136, "energy_above_hull_meV_per_atom": 0, "band_gap_eV": 2.84, "gap_is_direct": true, "least_direct_gap_eV": 2.84, "density_g_per_cm3": 5.86, "volume_Å3_per_atom": 15.96, "magnetic_order": "ferromagnetic", "kind_of_order_is_decided_in_this_method": false, "net_moment_μB_per_formula_unit": 1.0, "band_gap_with_spin_orbit_eV": 2.62, "dimensions_of_bonding": 3, "is_polar": false, "nearest_neighbours_Å": {"U–O": 2.15, "Sr–O": 2.47, "Na–O": 2.48}, "neighbours": {"Na": "6 O at 2.48 Å [distorted NaO₆ trigonal prism]", "Sr": "8 O (6 at 2.47 to 2.72 and 2 at 3.15 Å)", "U": "6 O at 2.15 Å [UO₆ octahedron]", "O": "1 U at 2.15 Å, 4 Sr (3 at 2.47 to 2.72 and 1 at 3.15 Å) and 1 Na at 2.48 Å"}, "shortest_distances_of_other_pairs_Å": {"Na–U": 2.96, "Sr–U": 3.47, "Na–Sr": 3.48, "Sr–Sr": 3.87}, "lowest_mixture_of_other_formulas": [{"formula": "Sr4U2O9", "space_group": "P2_1/c", "share_of_atoms": 0.455, "formation_energy_eV_per_atom": -3.45, "structure_is_from": "the Materials Project"}, {"formula": "Na3Sr2UO6", "space_group": "C2/m", "share_of_atoms": 0.364, "formation_energy_eV_per_atom": -2.788, "structure_is_from": "Alexandria"}, {"formula": "SrO", "space_group": "Fm-3m", "share_of_atoms": 0.182, "formation_energy_eV_per_atom": -3.05, "structure_is_from": "the Materials Project"}], "energy_above_that_mixture_meV_per_atom": 0}, "structure": {"cell": {"a": 10.142, "c": 11.822}, "sites": [["Na", "6a", 0, 0, 0.25], ["Sr", "18e", 0.3433, 0, 0.25], ["U", "6b", 0, 0, 0], ["O", "36f", 0.0343, 0.1897, 0.3969]], "relaxed_in": "r²SCAN+U (U = 1 eV on uranium)", "before_relaxation": {"source": "a guess, made by putting other elements into another crystal's structure, and relaxing or resizing it with learned potentials", "space_group": "R-3c", "cell": {"a": 10.148, "c": 11.829}, "sites": [["Na", "6a", 0, 0, 0.25], ["Sr", "18e", 0.3422, 0, 0.25], ["U", "6b", 0, 0, 0], ["O", "36f", 0.0348, 0.1894, 0.3972]]}}, "notes_on_the_results": {"notes": ["The lowest orders that were compared lie within 1 meV per magnetic atom of each other, so in this method the crystal would order only below about 10 K, if at all, unless other pairs of spins couple more strongly.", "Through its 6 O, Na shares faces with 2 U, edges with 9 Sr, and corners with 6 Sr. Through its 8 O, Sr shares faces with 4 Sr and 2 U, edges with 3 Na and 4 Sr, and corners with 2 Na, 4 Sr and 2 U. Through its 6 O, U shares faces with 2 Na and 6 Sr, and corners with 6 Sr.", "The relaxed crystal is itself among the listed phases, one built by analogy with a form of NaSr₃NbO₆.", "The magnetic order is undecided, since the lowest states are too close to rank with confidence.", "The gap depends on the order: in r²SCAN+U and on the same k-points, another state, with opposed spins and no net moment, has a gap that is 0.11 eV wider.", "Occupations of the f shells' natural orbitals, out of 1 for each spin, with U = 1 eV on uranium: U, majority 1.00, 0.24, 0.23 × 2, 0.09 × 3 and minority 0.19, 0.18 × 2, 0.09, 0.08 × 2, 0.00. These 5f orbitals are found without spin–orbit coupling, which would mix them, so the real states are combinations of them.", "The electrons with a U may settle in several states, and this is the lowest that a search found in this cell.", "The band gap is direct, at the zone-boundary point k = (0.5, 0.5, 0). Both edges of the gap belong to the majority spin. The valence bands are as high at Γ, to within 0.01 eV. Here k is in the reciprocal axes of the conventional cell."]}, "run_times": {"relaxation_and_ground_state": ["The learned potential PET-OMat, first guess at the structure, which DFT may not use (22 atoms): 12 s on 4 vCPUs (AMD EPYC).", "r²SCAN+U single point, 7 runs (22 atoms): from 13 s (32 k-points, light settings) to 64 s (32 k-points, spin-polarised) on 4 vCPUs (Intel Xeon), summing to 4.1 min.", "r²SCAN+U single point, 6 runs (spin-polarised): from 29 s to 50 s (both of those: 44 atoms, 16 k-points, light settings) on 16 vCPUs (Intel Xeon), summing to 3.9 min.", "r²SCAN+U search for the lowest filling of the orbitals, 2 runs (22 atoms, 2×2×2 k-mesh, spin-polarised, light settings): 21 s to 3.1 min each on 4 vCPUs (Intel Xeon).", "r²SCAN+U relaxation (22 atoms, 32 k-points, spin-polarised, 6 steps): 88 s on 16 vCPUs (Intel Xeon).", "r²SCAN+U single point with band energies, 3 runs (22 atoms, spin-polarised): from 18 s (3×3×3 k-mesh, bands at 14 k-points) to 81 s (112 k-points, bands at 43 k-points) on 16 vCPUs (Intel Xeon), summing to 2.4 min.", "r²SCAN+U+SOC single point with band energies, 2 runs (22 atoms, 3×3×3 k-mesh): 2.2 min (bands at 14 k-points) and 8.0 min (with a search for the band edges over many further k-points) on 16 vCPUs (Intel Xeon).", "Together these used 5.3 vCPU-hours."]}}